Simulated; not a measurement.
{"formula": "KScMo2O8", "space_group": "P-3m1", "property": "relaxed structure and formation energy", "method": {"name": "r²SCAN", "program": "dft", "known_error": "On oxides and halides in our tests, it missed measured formation enthalpies by 0.07 eV per atom and volumes by 1% on average. Its competing phases and elements may have used any of our builds. Put on one zero, their energies agreed within 0.13 meV per atom in nine of ten, but about one magnetic run in fifty ended in another state."}, "notes": ["A learned potential took the relaxation's first steps, and DFT finished it. No distortion of lower symmetry was looked for, except any that an order of spins or orbitals brings, so the crystal may be unstable against one.", "The hull is built from a list of measured and predicted phases of these elements, in the same method. Most of those were relaxed by a learned potential and then loosely by DFT, which in a few left the potential's cell as it was.", "In our tests the cohesive energies of 22 transition metals missed by 0.4 eV per atom on average, and a compound carries its elements' errors in proportion.", "A label such as O1 counts that element's sites, in the structure's order.", "The formation energy is relative to bcc K, hcp Sc (ferromagnetic in r²SCAN, unlike the real metal; the moments lower that metal by about 40 meV per Sc atom), bcc Mo and O₂ molecules.", "Our list of phases has no other structure of this formula, so none was compared.", "In a wide-gap oxide of Ti, V, Nb, Ta, Mo or W, the gap in r²SCAN is typically 0 to 15% below the measured edge of absorption, by our tests."], "values": {"formation_energy_eV_per_atom": -2.577, "energy_above_hull_meV_per_atom": 0, "cohesive_energy_eV_per_atom": 5.82, "band_gap_eV": 4.11, "gap_is_direct": true, "least_direct_gap_eV": 4.11, "density_g_per_cm3": 3.22, "volume_Å3_per_atom": 17.36, "magnetic_order": "none", "dimensions_of_bonding": 3, "is_polar": false, "nearest_neighbours_Å": {"Mo–O": 1.72, "Sc–O": 2.09, "K–O": 2.85}, "neighbours": {"K": "12 O (6 at 2.85 and 6 at 3.34 Å)", "Sc": "6 O at 2.09 Å [ScO₆ octahedron, angles 87 to 93°]", "Mo": "4 O (1 at 1.72 and 3 at 1.78 Å) [MoO₄ tetrahedron]", "O1": "1 Mo at 1.72 Å and 3 K at 3.34 Å", "O2": "1 Mo at 1.78 Å, 1 Sc at 2.09 Å (Mo–O–Sc 161°) and 1 K at 2.85 Å"}, "shortest_distances_of_other_pairs_Å": {"K–Sc": 3.59, "K–Mo": 3.77, "Sc–Mo": 3.81}, "lowest_mixture_of_other_formulas": [{"formula": "K3ScMo3O12", "space_group": "Pca2_1", "share_of_atoms": 0.528, "formation_energy_eV_per_atom": -2.474, "structure_is_from": "the Materials Project"}, {"formula": "Sc2Mo3O12", "space_group": "Pbcn", "share_of_atoms": 0.472, "formation_energy_eV_per_atom": -2.667, "structure_is_from": "the Materials Project"}], "energy_above_that_mixture_meV_per_atom": -12}, "measured": ["Measured: density 3.22 g/cm³ (directly measured density).", "Measured: density 3.21 g/cm³ (X-ray density)."], "structure": {"cell": {"a": 5.793, "c": 7.171}, "sites": [["K", "1a", 0, 0, 0], ["Sc", "1b", 0, 0, 0.5], ["Mo", "2d", "1/3", "2/3", 0.2441], ["O", "2d", "1/3", "2/3", 0.0042], ["O", "6i", 0.1652, 0.8348, 0.3232]], "relaxed_in": "r²SCAN", "before_relaxation": {"source": "a calculated one from the Materials Project", "space_group": "P-3m1", "cell": {"a": 5.885, "c": 7.405}, "sites": [["K", "1a", 0, 0, 0], ["Sc", "1b", 0, 0, 0.5], ["Mo", "2d", "1/3", "2/3", 0.2518], ["O", "2d", "1/3", "2/3", 0.0156], ["O", "6i", 0.1645, 0.8355, 0.3281]]}}, "notes_on_the_results": {"notes": ["Through its 6 O, Sc shares corners with 6 Mo. Through its 4 O, Mo shares corners with 3 Sc. That count leaves out K.", "The relaxed crystal is itself among the listed phases, one from the Materials Project, and the Materials Project or the COD lists a sample in its space group.", "No moments survive from a start with parallel spins.", "The band gap is direct, at Γ."]}, "run_times": {"relaxation_and_ground_state": ["r²SCAN single point, 2 runs (12 atoms): 10 s (4×4×4 k-mesh, spin-polarised) and 10 s (243 k-points) on 4 vCPUs (AMD EPYC).", "r²SCAN relaxation (12 atoms, 4×4×4 k-mesh, 5 steps): 13 s on 4 vCPUs (AMD EPYC).", "r²SCAN single point with band energies, 2 runs (12 atoms, 4×4×4 k-mesh): 8 s (bands at 8 k-points) and 10 s (bands at 38 k-points) on 4 vCPUs (AMD EPYC).", "Together these used 3.4 vCPU-minutes."]}}